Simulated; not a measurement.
{"formula": "Ca6Ge2N", "space_group": "P2_1/c", "property": "electric field gradients and quadrupole couplings", "method": {"name": "r²SCAN", "program": "dft", "known_error": "In our tests on 74 crystals, none a known magnet or with a U, 83 quadrupole couplings lay typically 10% from the measured ones, but small ones can be far off, and in four salts with nearly degenerate d orbitals Fe's Mössbauer splittings were mostly 1.6 to 3 times too large."}, "notes": ["The gradients are for atoms at rest. Vzz is the tensor's principal value of largest size. A coupling is the size of eQVzz/h, for the isotope's tabulated quadrupole moment Q (Stone, IAEA, INDC(NDS)-0833, 2021). A site's number counts its element's sites in the structure's order.", "The gradients are those of the magnetic state, whose order, uneven filling of the orbitals or slight distortion can give a site a gradient or an asymmetry that the structure's symmetry forbids. Where it makes a site's atoms differ, the largest is given. An NQR line leaves out the hyperfine field of that order, which would split it.", "The remaining notes are on the crystal's structure and ground state.", "r²SCAN can choose the wrong magnetic order, or give one to a crystal that really has none."], "caution": "Some of these results are doubtful; see the notes after them.", "structure": {"cell": {"a": 6.815, "b": 7.091, "c": 11.819, "beta": 124.87}, "sites": [["Ca", "4e", 0.159, 0.0199, 0.2377], ["Ca", "4e", 0.2256, 0.7171, 0.0413], ["Ca", "4e", 0.3262, 0.186, 0.0418], ["Ge", "4e", 0.2641, 0.0568, 0.7493], ["N", "2a", 0, 0, 0]], "relaxed_in": "r²SCAN", "starting_structure": "a calculated one from the Alexandria database"}, "values": {"sites": {"Ca1": {"Vzz_1e21_V_per_m2": -3.28, "asymmetry": 0.92, "isotope": "43Ca", "quadrupole_coupling_size_MHz": 3.23, "highest_NQR_line_MHz": 0.629}, "Ca2": {"Vzz_1e21_V_per_m2": -3.52, "asymmetry": 0.78, "isotope": "43Ca", "quadrupole_coupling_size_MHz": 3.47, "highest_NQR_line_MHz": 0.696}, "Ca3": {"Vzz_1e21_V_per_m2": -2.57, "asymmetry": 0.6, "isotope": "43Ca", "quadrupole_coupling_size_MHz": 2.53, "highest_NQR_line_MHz": 0.522}, "Ge": {"Vzz_1e21_V_per_m2": 4.04, "asymmetry": 0.8, "isotope": "73Ge", "quadrupole_coupling_size_MHz": 19.2, "highest_NQR_line_MHz": 3.02}, "N": {"Vzz_1e21_V_per_m2": -0.58, "asymmetry": 0.78, "Vzz_axis": "at 40° to its shortest bond (to Ca)", "isotope": "14N", "quadrupole_coupling_size_MHz": 0.289, "highest_NQR_line_MHz": 0.273}}}, "ground_state": {"method": "r²SCAN", "program": "dft", "energy_above_hull_meV_per_atom": 0, "magnetic_order": "ferromagnetic", "kind_of_order_is_decided_in_this_method": false}, "notes_on_the_results": {"notes": ["By Löwdin's projections, N's p orbital along the axis of Vzz holds 1.46 electrons, and the two across it 1.45 each on average. These counts move charge from anions to cations, so they compare only between sites with like neighbours, and to about 0.03 electron. In our tests an imbalance of under 0.2 electron followed the gradient poorly.", "Where the asymmetry is near 1, Vzz's sign and axis say little.", "The remaining notes are on the crystal's structure and ground state.", "The magnetic order is undecided, since a rougher run with opposed spins, which are slight within the atomic spheres, ended near or below parallel spins and wasn't followed up.", "In r²SCAN, a gap as narrow as this crystal's is often half the real one, or less."]}, "run_times": {"this_property": ["r²SCAN single point with electric field gradients (18 atoms, 90 k-points, spin-polarised): 35 s on 16 vCPUs (AMD EPYC).", "r²SCAN single point (18 atoms, 90 k-points, spin-polarised): 52 s on 16 vCPUs (AMD EPYC).", "Together these used 23 vCPU-minutes."]}}